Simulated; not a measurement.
{"formula": "Ta2AlC", "space_group": "P6_3/mmc", "property": "shifts of the vibrations at Γ with pressure", "method": {"name": "harmonic modes at Γ, from force constants by perturbation theory in r²SCAN, in cells with 2% less and more volume, with the shape and atoms relaxed", "program": "The DFT code, with our own scripts for the modes and their slopes", "known_error": "In our only test on a metal, Sb, the slope was nearly twice the measured one, while in 14 insulators without moments, half of 62 measured slopes, all under 10 cm⁻¹ per GPa, were met within 0.4."}, "notes": ["A Grüneisen parameter is −d ln ν/d ln V, and a slope is that times the frequency over the bulk modulus, both at zero pressure and 0 K.", "In our tests, two codes' Grüneisen parameters differed by up to 0.15 for lines above 170 cm⁻¹, and mostly by up to 0.4 for those from 90 to 150, and none under 90 was compared. For a line near 90 cm⁻¹ that pressure softens fast, they were −5.9 and −4.4.", "The k-points can move a metal's low modes far: in our tests a denser mesh raised one by half in one metal, and made a large imaginary one real in another.", "The values leave out spin–orbit coupling."], "caution": "Some of these results are doubtful; see the notes after them.", "values": {"highest_mode_slope_cm-1_per_GPa": 3.3, "highest_mode_gruneisen_parameter": 1.02, "least_gruneisen_parameter_of_modes_from_50_cm-1": 1.0, "modes": [{"frequency_cm-1": 66, "symmetry": "E2u", "allowed_in": "neither Raman nor infrared", "gruneisen_parameter": 1.8, "slope_cm-1_per_GPa": 0.6, "kinetic_energy_and_motion": "Ta 97%"}, {"frequency_cm-1": 97, "symmetry": "B2u", "allowed_in": "neither Raman nor infrared", "gruneisen_parameter": 2.2, "slope_cm-1_per_GPa": 1.0, "kinetic_energy_and_motion": "Ta 97%"}, {"frequency_cm-1": 114, "symmetry": "E2g", "allowed_in": "Raman", "gruneisen_parameter": 1.1, "slope_cm-1_per_GPa": 0.6, "kinetic_energy_and_motion": "Ta 89%"}, {"frequency_cm-1": 132, "symmetry": "E1g", "allowed_in": "Raman", "gruneisen_parameter": 1.6, "slope_cm-1_per_GPa": 1.0, "kinetic_energy_and_motion": "Ta 100%"}, {"frequency_cm-1": 172, "symmetry": "B1g", "allowed_in": "neither Raman nor infrared", "gruneisen_parameter": 1.24, "slope_cm-1_per_GPa": 1.0, "kinetic_energy_and_motion": "Ta 94%"}, {"frequency_cm-1": 192, "symmetry": "E1u", "allowed_in": "infrared", "gruneisen_parameter": 2.02, "slope_cm-1_per_GPa": 1.9, "kinetic_energy_and_motion": "Al 93%"}, {"frequency_cm-1": 193, "symmetry": "E2g", "allowed_in": "Raman", "gruneisen_parameter": 2.05, "slope_cm-1_per_GPa": 1.9, "kinetic_energy_and_motion": "Al 89%"}, {"frequency_cm-1": 200, "symmetry": "A1g", "allowed_in": "Raman", "gruneisen_parameter": 1.56, "slope_cm-1_per_GPa": 1.5, "kinetic_energy_and_motion": "Ta 100%"}, {"frequency_cm-1": 344, "symmetry": "B1g", "allowed_in": "neither Raman nor infrared", "gruneisen_parameter": 2.64, "slope_cm-1_per_GPa": 4.4, "kinetic_energy_and_motion": "Al 94%"}, {"frequency_cm-1": 357, "symmetry": "A2u", "allowed_in": "infrared", "gruneisen_parameter": 2.29, "slope_cm-1_per_GPa": 3.9, "kinetic_energy_and_motion": "Al 93%"}, {"frequency_cm-1": 635, "symmetry": "A2u", "allowed_in": "infrared", "gruneisen_parameter": 1.28, "slope_cm-1_per_GPa": 3.9, "kinetic_energy_and_motion": "C 97%; stretches Ta–C"}, {"frequency_cm-1": 636, "symmetry": "B2u", "allowed_in": "neither Raman nor infrared", "gruneisen_parameter": 1.3, "slope_cm-1_per_GPa": 4.0, "kinetic_energy_and_motion": "C 97%; stretches Ta–C"}, {"frequency_cm-1": 666, "symmetry": "E2u", "allowed_in": "neither Raman nor infrared", "gruneisen_parameter": 1.0, "slope_cm-1_per_GPa": 3.2, "kinetic_energy_and_motion": "C 97%; stretches Ta–C"}, {"frequency_cm-1": 667, "symmetry": "E1u", "allowed_in": "infrared", "gruneisen_parameter": 1.02, "slope_cm-1_per_GPa": 3.3, "kinetic_energy_and_motion": "C 97%; stretches Ta–C"}], "bulk_modulus_GPa": 208, "percent_change_of_axes_for_1_percent_of_volume": {"a": 0.33, "c": 0.34}}, "measured": ["Measured: bulk modulus 251 GPa (MAX phase).", "Measured: bulk modulus 251 GPa (by compression in a diamond-anvil cell)."], "structure": {"cell": {"a": 3.075, "c": 13.932}, "sites": [["Ta", "4f", "1/3", "2/3", 0.5904], ["Al", "2c", "1/3", "2/3", 0.25], ["C", "2a", 0, 0, 0]], "relaxed_in": "r²SCAN", "starting_structure": "a calculated one from the Materials Project"}, "ground_state": {"method": "r²SCAN", "program": "dft", "energy_above_hull_meV_per_atom": 5, "magnetic_order": "none"}, "notes_on_the_results": {"notes": ["If it's really a metal, free electrons largely hide the infrared lines.", "A separate calculation of its harmonic spectrum, by frozen waves, found no imaginary mode at its own wavevectors."]}, "run_times": {"this_property": ["r²SCAN relaxation in a fixed cell, 5 runs (8 atoms, 1,024 k-points): from 5 s (1 step) to 10 s (3 steps) on 16 vCPUs (AMD EPYC), summing to 35 s.", "r²SCAN DFPT Γ-point phonons with their ground state, 3 runs (8 atoms, 1,024 k-points): 1.9 to 2.2 min each on 16 vCPUs (AMD EPYC), summing to 6.2 min.", "Together these used 1.8 vCPU-hours."]}}